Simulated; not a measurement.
{"formula": "Ti4Al", "space_group": "Imma", "property": "relaxed structure and formation energy", "method": {"name": "r²SCAN", "program": "dft", "known_error": "On alloys and other crystals with few anions or none in our tests, it missed measured formation enthalpies by 0.05 eV per atom and volumes by 1.5% on average. Its competing phases and elements may have used any of our builds. Put on one zero, their energies agreed within 0.13 meV per atom in nine of ten, but about one magnetic run in fifty ended in another state."}, "notes": ["A learned potential took the relaxation's first steps, and DFT finished it. No distortion of lower symmetry was looked for, except any that an order of spins or orbitals brings, so the crystal may be unstable against one.", "The hull is built from a list of measured and predicted phases of these elements, in the same method. Most of those were relaxed by a learned potential and then loosely by DFT, which in a few left the potential's cell as it was.", "In our tests the cohesive energies of 22 transition metals missed by 0.4 eV per atom on average, and a compound carries its elements' errors in proportion.", "The states at the Fermi level are averaged over about 0.1 eV.", "A label such as Ti1 counts that element's sites, in the structure's order.", "The formation energy is relative to ω-Ti (lower in r²SCAN than its usual form) and fcc Al.", "Our list of phases has no other structure of this formula, so none was compared.", "r²SCAN can give a metal moments that are too large, or that the real one lacks, and can choose the wrong order."], "values": {"formation_energy_eV_per_atom": -0.189, "energy_above_hull_meV_per_atom": 47, "cohesive_energy_eV_per_atom": 4.66, "band_gap_eV": 0.0, "states_at_fermi_level_per_eV_per_atom": 0.64, "unenhanced_sommerfeld_coefficient_mJ_per_K2_per_mol_of_atoms": 1.5, "density_g_per_cm3": 4.31, "volume_Å3_per_atom": 16.85, "magnetic_order": "antiferromagnetic", "kind_of_order_is_decided_in_this_method": true, "net_moment_μB_per_formula_unit": 0.0, "dimensions_of_bonding": 3, "is_polar": false, "nearest_neighbours_Å": {"Ti–Ti": 2.63, "Ti–Al": 2.78}, "neighbours": {"Ti1": "8 Ti (2 at 2.69, 2 at 2.78 and 4 at 2.99 Å) and 4 Al at 3.04 Å [cuboctahedron]", "Ti2": "3 Al (2 at 2.78 and 1 at 2.87 Å) and 10 Ti (4 at 2.95, 4 at 2.99 and 2 at 3.00 Å)", "Ti3": "8 Ti at 2.63 to 3.00 Å and 3 Al at 2.91 Å", "Al": "13 Ti at 2.78 to 3.04 Å"}, "lowest_mixture_of_other_formulas": [{"formula": "Ti3Al", "space_group": "P6_3/mmc", "share_of_atoms": 0.8, "formation_energy_eV_per_atom": -0.296, "structure_is_from": "the Materials Project"}, {"formula": "Ti", "share_of_atoms": 0.2}], "energy_above_that_mixture_meV_per_atom": 47}, "structure": {"cell": {"a": 4.501, "b": 5.559, "c": 13.465}, "sites": [["Ti", "4a", 0, 0, 0], ["Ti", "4e", 0, 0.25, 0.3972], ["Ti", "8h", 0, 0.0003, 0.1998], ["Al", "4e", 0, 0.25, 0.6106]], "relaxed_in": "r²SCAN", "before_relaxation": {"source": "a calculated one from the Alexandria database", "space_group": "Imma", "cell": {"a": 4.442, "b": 5.601, "c": 13.363}, "sites": [["Ti", "4a", 0, 0, 0], ["Ti", "4e", 0, 0.25, 0.3976], ["Ti", "8h", 0, 0.0006, 0.1989], ["Al", "4e", 0, 0.25, 0.6097]]}}, "run_times": {"relaxation_and_ground_state": ["The learned potential PET-MAD, first guess at the structure, which DFT may not use (10 atoms): 11 s on 4 vCPUs (Intel Xeon).", "r²SCAN single point, 16 runs (10 atoms, spin-polarised): from 47 s to 9.5 min (both of those: 200 k-points, light settings) on 4 vCPUs, summing to 44 min.", "r²SCAN single point (20 atoms, 120 k-points, spin-polarised, light settings): 14 s on one H100 GPU.", "r²SCAN single point, 20 runs (10 atoms, 200 k-points, spin-polarised, light settings): 9 s to 2.1 min each on 16 vCPUs, summing to 14 min.", "r²SCAN relaxation (10 atoms, 240 k-points, spin-polarised, 7 steps): 38 s on 4 vCPUs (AMD EPYC).", "r²SCAN relaxation (20 atoms, 120 k-points, spin-polarised, 6 steps): 4 s on one H100 GPU.", "r²SCAN relaxation (20 atoms, 135 k-points, spin-polarised, 5 steps): 32 s on 16 vCPUs (AMD EPYC).", "r²SCAN single point, 12 runs: from 6 s (10 atoms, 200 k-points, light settings) to 83 s (10 atoms, 200 k-points, spin-polarised, light settings) on 4 vCPUs, summing to 6.2 min.", "r²SCAN single point, 11 runs (spin-polarised, light settings): from 6 s (10 atoms, 200 k-points) to 17 s (20 atoms, 120 k-points) on 16 vCPUs, summing to 1.8 min.", "r²SCAN single point (20 atoms, 270 k-points, spin-polarised): 3 s on one H100 GPU.", "r²SCAN single point with band energies (20 atoms, 270 k-points, bands at 152 k-points, spin-polarised): 34 s on 16 vCPUs (AMD EPYC).", "Together these used 7.9 vCPU-hours and 21 s of an H100."]}}